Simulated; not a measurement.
{"material": "C2/m Pt₃Si(110) on C2/m Ni₃Sn₄(100)", "family": "joints between two conductors", "design": {"substrate": "Ni3Sn4", "film": "Pt3Si", "fit": 1}, "method": "One abrupt interface between two stoichiometric slabs in vacuum, at 0 K, with the film strained to the substrate. Indices are on the axes of each space group's standard setting. Each crystal was relaxed beforehand in r²SCAN+rVV10 in VASP. The learned potential PET-MAD ranked its faces and endings, and with D3 chose the arrangement, and but for magnetic metals and some other magnets set the film's thinning and inner displacements and each slab's far face, which DFT holds as they are. r²SCAN+rVV10 in our DFT code (PAW, 480 eV, dipole correction) relaxed up to 6 Å on each side of the interface, and the same atoms of each slab alone, for up to three pairs of endings. The values are those of the pair with the highest work of separation less the cost of its two cuts, which is the potential's less what the bare slabs gain in DFT.", "check_against_measurements": {"summary": "The works were compared with published values for 30 pairs. The 6 pairs of solid elements, whose values rest on estimated surface energies, were 0.27 J/m² off (root mean square), but the 24 of a metal on a carbide, nitride or boride, mostly measured as liquid drops and then raised by 28% (the median by which the solid metals' calculated surface energies exceed their liquids' measured surface tensions), were 1.3 J/m² too high on average, and their differences hardly beat predicting none (1.15 against 1.26 J/m²). The work functions of 41 faces, nearly all of elements, were 0.31 eV off, and 0.11 eV too low on average. Works between other compounds, and the distance, are unchecked. About a fifth of the library was added after this comparison: most of its magnets, ordered alloys and semimetals, every crystal of over 24 atoms, and those with Pr, Nd or a noble gas.", "properties": {"work of separation": {"bar": "missed, with an error in a change of 1.18 J/m², against a bar of 0.45 and 1.44 for predicting no change", "least_change_taken_as_resolved": "1.45 J/m²"}, "contact potential": {"bar": "missed, with an error in a change of 0.41 eV, against a bar of 0.30 and 0.82 for predicting no change", "least_change_taken_as_resolved": "0.45 eV"}}}, "warnings": ["Nothing tests how far the two crystals would react in time, or whether this interface could be grown. Other faces, endings or oxygen contents can give very different values."], "caution": "Some of these results are doubtful; see the notes after them.", "substrate": {"formula": "Ni3Sn4", "space_group": "C2/m", "lattice_lengths_A": [12.135, 4.041, 5.201], "face": "(100)", "cells_in_the_ending": 1, "outer_planes_before_relaxing": "Ni, Sn at 0.8 Å, Sn at 2.0 Å, Ni at 2.5 Å", "on_the_relaxed_bare_face": "each element's outermost atom lies at a depth of 0.0 Å for Sn and 0.5 Å for Ni", "bare_work_function_eV": 4.38}, "film": {"formula": "Pt3Si", "space_group": "C2/m", "lattice_lengths_A": [7.682, 7.844, 5.382], "face": "(110)", "cells_in_the_ending": 1, "outer_planes_before_relaxing": "Pt, Pt₂Si at 0.4 Å, Pt₂Si at 2.4 Å, Pt at 2.9 Å", "on_the_relaxed_bare_face": "each element's outermost atom lies at a depth of 0.0 Å for Pt and 0.2 Å for Si", "note": "The lattice lengths are the unstrained crystal's, and the bare levels the strained film's.", "bare_work_function_eV": 5.44}, "fit": "4 cells of Pt₃Si(110) on 5 of Ni₃Sn₄(100), with [001] along [001], in 105.1 Å² and 166 atoms; the film is strained by +4.8% and −3.4% in the plane and −0.7% along its normal", "values": {"work_of_separation_J_per_m2": 2.96, "shortest_distance_across_A": 2.21, "contact_potential_eV": 1.07}, "standard_errors": {"work_of_separation_J_per_m2": 0.02, "contact_potential_eV": 0.02}, "definitions": {"work_of_separation_J_per_m2": "The energy to part the interface into two relaxed slabs, with the film still strained.", "shortest_distance_across_A": "The shortest distance between an atom of the substrate and one of the film.", "contact_potential_eV": "The film's work function less the substrate's, on the bare faces that join.", "standard_errors": "Rough allowances for tied endings, a field in a slab, charge in r²SCAN's bands or a semimetal's gap on the k-mesh. They aren't statistical, and leave out the method's own error."}, "search": ["the learned potential PET-MAD, with D3's dispersion, relaxed 96 placings of 6 pairs of endings, and has a work of separation of 3.15 J/m² for this one", "Ni₃Sn₄ ends, before relaxing and in one cell of its face, in Ni, Sn at 0.8 Å, Sn at 2.0 Å, Ni at 2.5 Å", "Pt₃Si ends, before relaxing and in one cell of its face, in Pt, Pt₂Si at 0.4 Å, Pt₂Si at 2.4 Å, Pt at 2.9 Å"], "other_endings": ["in the same DFT with Pt₃Si ending in Pt₂Si, Pt at 0.5 Å, Pt at 2.1 Å, Pt₂Si at 2.6 Å, which ranks 0.07 J/m² behind: contact potential +1.11 eV and work of separation 2.92 J/m², with a bare work function of 5.48 eV for Pt₃Si and Si–Ni nearest across (its joined cell's furthest atom, of Si, moved 1.47 Å; less sure, for a rearranged joined cell and a rearranged bare slab)", "in the same DFT with Ni₃Sn₄ ending in Sn, Ni at 0.5 Å, Ni at 1.3 Å, Sn at 1.8 Å and Pt₃Si ending in Pt₂Si, Pt at 0.5 Å, Pt at 2.1 Å, Pt₂Si at 2.6 Å, which ranks 0.37 J/m² behind: contact potential +1.11 eV and work of separation 2.64 J/m², with a bare work function of 4.38 eV for Ni₃Sn₄, a bare work function of 5.48 eV for Pt₃Si and Si–Ni nearest across (its joined cell's furthest atom, of Pt, moved 1.65 Å; less sure, for a rearranged joined cell)", "another pair of endings ties with the first, in this ranking or in the potential's alone, so its values could have come first"], "bonding": "shortest distance across 2.21 Å (Si–Ni, the film's atom first); contacts within 1.17 times their covalent radii and 0.7 Å of both atoms' shortest: Si–Ni 4.8 per nm² at 2.21–2.42 Å, Pt–Ni 14.3 per nm² at 2.47–2.89 Å, Pt–Sn 16.2 per nm² at 2.59–3.15 Å, Si–Sn 1.0 per nm² at 2.90 Å", "structure": {"cell_A": [[0.0, 5.201, 0.0], [-20.203, 0.0, 0.0], [0.0, 0.0, 38.4]], "symbols": "Sn Sn Ni Ni Sn Sn Ni Sn Sn Ni Ni Sn Sn Ni Sn Sn Ni Ni Sn Sn Ni Sn Sn Ni Ni Sn Sn Ni Sn Sn Ni Ni Sn Sn Ni Sn Sn Ni Ni Sn Sn Ni Sn Sn Ni Ni Sn Sn Ni Sn Sn Ni Ni Sn Sn Ni Sn Sn Ni Ni Sn Sn Ni Sn Sn Ni Ni Sn Sn Ni Pt Pt Pt Si Si Pt Pt Pt Pt Pt Pt Si Si Pt Pt Pt Pt Pt Pt Si Si Pt Pt Pt Pt Pt Pt Si Si Pt Pt Pt Pt Pt Pt Si Si Pt Pt Pt Pt Pt Pt Si Si Pt Pt Pt Pt Pt Pt Si Si Pt Pt Pt Pt Pt Pt Si Si Pt Pt Pt Pt Pt Pt Si Si Pt Pt Pt Pt Pt Pt Si Si Pt Pt Pt Pt Pt Pt Si Si Pt Pt Pt Pt Pt Pt Si Si Pt Pt Pt", "substrate_atoms": 70, "positions_from_the_learned_potential_A": [[-14.14, 0.59, 7.39], [-16.17, 3.58, 8.33], [-16.17, 1.03, 9.11], [-14.14, 4.71, 9.85], [-14.14, 2.15, 10.29], [-16.16, 4.99, 11.46], [-14.14, 3.62, 12.34], [-12.1, 2.23, 13.19], [-14.11, 5.16, 14.36], [-14.13, 2.6, 14.81], [-12.17, 1.09, 15.64], [-16.29, 3.75, 16.06], [-14.24, 2.1, 17.34], [-15.59, 5.19, 17.92], [-10.1, 0.59, 7.39], [-12.13, 3.58, 8.33], [-12.13, 1.03, 9.11], [-10.1, 4.71, 9.85], [-10.1, 2.15, 10.29], [-12.12, 4.99, 11.46], [-10.1, 3.62, 12.34], [-8.08, 2.22, 13.19], [-10.08, 5.13, 14.33], [-10.09, 2.52, 14.95], [-8.11, 1.01, 15.61], [-11.97, 3.72, 16.23], [-10.34, 1.21, 17.4], [-13.03, 5.2, 17.91], [-6.06, 0.59, 7.39], [-8.09, 3.58, 8.33], [-8.08, 1.03, 9.11], [-6.06, 4.71, 9.85], [-6.06, 2.15, 10.29], [-8.08, 4.99, 11.46], [-6.06, 3.62, 12.34], [-4.05, 2.21, 13.2], [-6.07, 5.09, 14.35], [-6.06, 2.52, 14.89], [-4.06, 1.02, 15.64], [-8.05, 3.58, 16.25], [-6.12, 1.28, 17.26], [-8.26, 5.19, 18.06], [-2.02, 0.59, 7.39], [-4.04, 3.58, 8.33], [-4.04, 1.03, 9.11], [-2.02, 4.71, 9.85], [-2.02, 2.15, 10.29], [-4.04, 4.99, 11.46], [-2.02, 3.62, 12.34], [-0.01, 2.23, 13.16], [-2.04, 5.11, 14.33], [-2.04, 2.54, 14.86], [-20.16, 1.04, 15.56], [-4.06, 3.61, 16.36], [-1.95, 1.28, 17.17], [-4.0, 0.15, 18.18], [-18.19, 0.59, 7.39], [-0.0, 3.58, 8.33], [-0.0, 1.03, 9.11], [-18.18, 4.71, 9.85], [-18.19, 2.15, 10.29], [-0.0, 4.99, 11.46], [-18.18, 3.62, 12.34], [-16.16, 2.23, 13.15], [-18.22, 5.17, 14.26], [-18.2, 2.55, 14.9], [-16.14, 1.1, 15.54], [-0.02, 3.62, 16.19], [-17.95, 1.23, 17.36], [-20.01, 0.04, 17.99], [-19.08, 4.64, 31.01], [-18.3, 2.0, 30.88], [-16.09, 0.13, 30.73], [-16.14, 2.99, 30.84], [-17.61, 0.92, 28.88], [-17.57, 3.81, 28.82], [-15.41, 1.91, 28.67], [-19.75, 1.91, 28.38], [-17.35, 1.94, 26.67], [-16.67, 4.53, 26.35], [-19.45, 0.05, 26.23], [-19.51, 2.94, 26.23], [-15.91, 3.47, 24.32], [-15.97, 1.15, 24.32], [-18.75, 1.87, 24.2], [-18.04, 4.47, 23.92], [-15.58, 4.5, 22.09], [-19.86, 4.46, 21.79], [-17.68, 2.65, 21.85], [-17.7, 0.34, 21.75], [-19.69, 3.62, 19.61], [-19.22, 1.36, 19.93], [-17.36, 4.37, 19.66], [-16.43, 1.83, 19.5], [-14.03, 2.04, 31.01], [-13.25, 4.6, 30.88], [-11.04, 2.73, 30.73], [-11.09, 0.39, 30.84], [-12.56, 3.52, 28.88], [-12.52, 1.21, 28.82], [-10.36, 4.51, 28.67], [-14.7, 4.51, 28.38], [-12.3, 4.54, 26.67], [-11.61, 1.93, 26.35], [-14.4, 2.65, 26.23], [-14.46, 0.33, 26.23], [-10.86, 0.86, 24.32], [-10.92, 3.75, 24.32], [-13.7, 4.47, 24.2], [-13.02, 1.86, 23.9], [-10.68, 1.87, 22.2], [-14.93, 1.91, 21.87], [-12.73, 5.13, 21.67], [-12.76, 2.85, 21.69], [-14.3, 0.7, 19.87], [-14.27, 3.57, 19.61], [-12.1, 1.78, 19.64], [-11.08, 4.3, 19.27], [-8.98, 4.64, 31.01], [-8.2, 2.0, 30.88], [-5.99, 0.13, 30.73], [-6.04, 2.99, 30.84], [-7.5, 0.92, 28.88], [-7.47, 3.81, 28.82], [-5.31, 1.91, 28.67], [-9.64, 1.91, 28.38], [-7.25, 1.94, 26.67], [-6.56, 4.53, 26.35], [-9.35, 0.05, 26.23], [-9.41, 2.94, 26.23], [-5.81, 3.47, 24.32], [-5.87, 1.15, 24.32], [-8.65, 1.87, 24.2], [-7.99, 4.45, 23.88], [-5.61, 4.52, 22.16], [-9.89, 4.44, 21.78], [-7.65, 2.68, 21.65], [-7.78, 0.34, 21.75], [-8.88, 3.55, 19.65], [-9.34, 1.27, 19.94], [-6.66, 3.44, 18.89], [-6.29, 0.82, 19.87], [-3.93, 2.04, 31.01], [-3.15, 4.6, 30.88], [-0.94, 2.73, 30.73], [-0.99, 0.39, 30.84], [-2.45, 3.52, 28.88], [-2.42, 1.21, 28.82], [-0.26, 4.51, 28.67], [-4.59, 4.51, 28.38], [-2.2, 4.54, 26.67], [-1.51, 1.93, 26.35], [-4.3, 2.65, 26.23], [-4.36, 0.33, 26.23], [-0.76, 0.86, 24.32], [-0.82, 3.75, 24.32], [-3.6, 4.47, 24.2], [-2.88, 1.87, 23.85], [-0.5, 1.88, 22.16], [-4.86, 1.94, 21.91], [-2.34, 4.86, 21.94], [-2.67, 2.61, 21.44], [-4.08, 4.98, 20.35], [-4.1, 2.79, 19.32], [-1.84, 1.11, 19.75], [-1.64, 3.66, 18.64]], "relaxed_positions_A": [[-14.14, 0.59, 7.39], [-16.17, 3.58, 8.33], [-16.17, 1.03, 9.11], [-14.14, 4.71, 9.85], [-14.14, 2.15, 10.29], [-16.16, 4.99, 11.46], [-14.14, 3.62, 12.34], [-12.11, 2.22, 13.2], [-14.1, 5.17, 14.39], [-14.13, 2.61, 14.8], [-12.16, 1.12, 15.69], [-16.3, 3.76, 16.08], [-14.23, 2.14, 17.33], [-15.59, 5.22, 17.93], [-10.1, 0.59, 7.39], [-12.13, 3.58, 8.33], [-12.13, 1.03, 9.11], [-10.1, 4.71, 9.85], [-10.1, 2.15, 10.29], [-12.12, 4.99, 11.46], [-10.1, 3.62, 12.34], [-8.08, 2.21, 13.19], [-10.07, 5.15, 14.33], [-10.1, 2.56, 14.92], [-8.11, 1.05, 15.63], [-11.91, 3.74, 16.29], [-10.28, 1.24, 17.4], [-13.07, 5.2, 17.93], [-6.06, 0.59, 7.39], [-8.09, 3.58, 8.33], [-8.08, 1.03, 9.11], [-6.06, 4.71, 9.85], [-6.06, 2.15, 10.29], [-8.08, 4.99, 11.46], [-6.06, 3.62, 12.34], [-4.05, 2.21, 13.19], [-6.06, 5.11, 14.36], [-6.05, 2.55, 14.88], [-4.06, 1.04, 15.65], [-8.03, 3.62, 16.24], [-6.12, 1.35, 17.28], [-8.23, 5.19, 18.07], [-2.02, 0.59, 7.39], [-4.04, 3.58, 8.33], [-4.04, 1.03, 9.11], [-2.02, 4.71, 9.85], [-2.02, 2.15, 10.29], [-4.04, 4.99, 11.46], [-2.02, 3.62, 12.34], [-0.02, 2.22, 13.16], [-2.05, 5.12, 14.34], [-2.05, 2.56, 14.86], [-20.18, 1.07, 15.59], [-4.06, 3.65, 16.36], [-1.98, 1.35, 17.19], [-4.03, 0.16, 18.22], [-18.19, 0.59, 7.39], [-0.0, 3.58, 8.33], [-0.0, 1.03, 9.11], [-18.18, 4.71, 9.85], [-18.19, 2.15, 10.29], [-0.0, 4.99, 11.46], [-18.18, 3.62, 12.34], [-16.16, 2.22, 13.16], [-18.23, 5.19, 14.27], [-18.21, 2.58, 14.89], [-16.14, 1.12, 15.57], [-0.04, 3.65, 16.19], [-17.97, 1.27, 17.37], [-20.01, 0.07, 18.01], [-19.04, 4.67, 31.04], [-18.26, 2.03, 30.91], [-16.05, 0.16, 30.76], [-16.1, 3.01, 30.87], [-17.57, 0.95, 28.91], [-17.53, 3.83, 28.85], [-15.38, 1.94, 28.7], [-19.71, 1.94, 28.41], [-17.31, 1.96, 26.7], [-16.63, 4.56, 26.38], [-19.41, 0.08, 26.26], [-19.47, 2.96, 26.26], [-15.87, 3.49, 24.35], [-15.93, 1.18, 24.35], [-18.72, 1.9, 24.23], [-18.0, 4.5, 23.92], [-15.58, 4.49, 22.13], [-19.87, 4.43, 21.81], [-17.67, 2.65, 21.87], [-17.7, 0.33, 21.74], [-19.62, 3.63, 19.61], [-19.2, 1.35, 19.95], [-17.33, 4.39, 19.64], [-16.45, 1.85, 19.49], [-13.99, 2.06, 31.04], [-13.21, 4.63, 30.91], [-11.0, 2.76, 30.76], [-11.05, 0.41, 30.87], [-12.52, 3.55, 28.91], [-12.48, 1.23, 28.85], [-10.33, 4.54, 28.7], [-14.66, 4.54, 28.41], [-12.26, 4.56, 26.7], [-11.58, 1.96, 26.38], [-14.36, 2.68, 26.26], [-14.42, 0.36, 26.26], [-10.82, 0.89, 24.35], [-10.88, 3.78, 24.35], [-13.66, 4.5, 24.23], [-12.99, 1.89, 23.9], [-10.68, 1.87, 22.21], [-14.94, 1.89, 21.86], [-12.73, 5.15, 21.67], [-12.76, 2.86, 21.67], [-14.3, 0.72, 19.86], [-14.29, 3.58, 19.63], [-12.08, 1.78, 19.62], [-11.08, 4.32, 19.23], [-8.94, 4.67, 31.04], [-8.16, 2.03, 30.91], [-5.95, 0.16, 30.76], [-6.0, 3.01, 30.87], [-7.47, 0.95, 28.91], [-7.43, 3.83, 28.85], [-5.28, 1.94, 28.7], [-9.61, 1.94, 28.41], [-7.21, 1.96, 26.7], [-6.53, 4.56, 26.38], [-9.31, 0.08, 26.26], [-9.37, 2.96, 26.26], [-5.77, 3.49, 24.35], [-5.83, 1.18, 24.35], [-8.61, 1.9, 24.23], [-7.95, 4.48, 23.9], [-5.63, 4.53, 22.17], [-9.91, 4.42, 21.79], [-7.65, 2.69, 21.67], [-7.8, 0.34, 21.76], [-8.9, 3.53, 19.65], [-9.34, 1.25, 19.96], [-6.64, 3.46, 18.96], [-6.29, 0.85, 19.88], [-3.89, 2.06, 31.04], [-3.11, 4.63, 30.91], [-0.9, 2.76, 30.76], [-0.95, 0.41, 30.87], [-2.42, 3.55, 28.91], [-2.38, 1.23, 28.85], [-0.23, 4.54, 28.7], [-4.56, 4.54, 28.41], [-2.16, 4.56, 26.7], [-1.48, 1.96, 26.38], [-4.26, 2.68, 26.26], [-4.32, 0.36, 26.26], [-0.72, 0.89, 24.35], [-0.78, 3.78, 24.35], [-3.56, 4.5, 24.23], [-2.84, 1.9, 23.86], [-0.48, 1.85, 22.17], [-4.85, 1.95, 21.93], [-2.32, 4.83, 21.97], [-2.65, 2.61, 21.46], [-4.08, 5.05, 20.4], [-4.08, 2.85, 19.36], [-1.85, 1.07, 19.76], [-1.58, 3.64, 18.67]], "largest_force_eV_per_A": 0.037}, "notes_on_the_results": {"warnings": ["The joined cell has rearranged, moving an atom of Pt in Pt₃Si by 1.3 Å, and another search could end elsewhere.", "Alone, the slab of Ni₃Sn₄ has rearranged, moving an atom of Ni by 2.4 Å. Its bare levels are that slab's, and the work is measured against it."]}, "run_times": ["structure search with the learned potential PET-MAD and D3 (166 atoms): 610 s on 16 vCPUs (AMD EPYC).", "r²SCAN+rVV10 relaxation of a slab in our DFT code, 7 runs (70 to 166 atoms): 145 to 1,243 s each on 16 vCPUs (AMD EPYC, Intel Xeon).", "r²SCAN+rVV10 single point of a slab in our DFT code, 7 runs (70 to 166 atoms): 71 to 671 s each on 16 vCPUs (AMD EPYC, Intel Xeon)."]}